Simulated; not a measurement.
{"formula": "Ga4TiO8", "space_group": "C2/m", "property": "point defect", "of": {"defect": "F on O's site", "site": ["O", "4i", 0.1657, 0, 0.2202]}, "method": {"name": "r²SCAN supercell at one k-point, searched from several starting structures in PBEsol, corrected for its size, and set against HSE06's band edges", "program": "VASP 6.6.1, with our DFT code for the band edges and the permittivity, and pydefect 0.10.1 for the correction"}, "notes": ["Only the nearest neighbours are listed, so longer bonds may be left out. In such a compound of Ti, HSE06's gap may be too wide as well as too narrow, and the levels' depths err with it. The edges' error also passes into the formation energies of charged states, and of those with a shallow or localised carrier.", "The remaining notes are on the crystal's structure and ground state.", "The gap in r²SCAN is typically 20 to 30% too narrow, by our tests."], "caution": "Some of these results are doubtful; see the notes after them.", "values": {"host_band_gap_eV": 4.26, "stable_charges": [1], "further_charges_may_be_stable": true, "transition_levels": [], "formation_energy_with_fermi_level_at_valence_band_top_eV": {"+1": -3.55}, "formation_energy_with_fermi_level_in_mid_gap_eV": -1.42, "growth_for_these_energies": {"favours_the_defect": "most", "chemical_potentials_from_elements_at_0_K_eV": {"F": -3.82, "O": -3.36}, "in_equilibrium_with": ["solid Ga₂O₃ from the Materials Project", "solid TiO₂ from the Materials Project", "solid GaO from our own calculations", "solid Ti₂O₂F₃ (structure by analogy)"]}}, "structure": {"cell": {"a": 12.234, "b": 3.023, "c": 9.495, "beta": 124.29}, "sites": [["Ga", "4i", 0.2402, 0, 0.6362], ["Ga", "4i", 0.4642, 0, 0.2877], ["Ti", "2a", 0, 0, 0], ["O", "4i", 0.1076, 0, 0.6891], ["O", "4i", 0.1657, 0, 0.2202], ["O", "4i", 0.3547, 0, 0.5406], ["O", "4i", 0.4428, 0, 0.0794]], "relaxed_in": "r²SCAN", "starting_structure": "a calculated one from the Materials Project"}, "ground_state": {"method": "r²SCAN", "program": "our DFT code", "energy_above_hull_meV_per_atom": 5, "magnetic_order": "none"}, "notes_on_the_results": {"notes": ["Charges from +1 to −1 were calculated, in a supercell of 65 atoms whose images lie 9.5 Å apart. There, at one mean-value k-point, away from Γ, VASP relaxed twelve defect structures with PBEsol, and then, with r²SCAN, the best at each charge that the defect held. A relaxation stops, often at its first step in the second functional, once it is predicted to gain under 4 meV more in the first or 8 meV in the second, and that gain is counted. One that runs out of steps may have up to 50 meV left. The size correction (after Kumagai and Oba) uses a static permittivity of 10 to 79 by axis. Of three sites it is on the one that is lowest at a charge of +1, by 0.27 and 0.72 eV in PBEsol. Its other charges were started only there, and on another site its levels may differ. Of the four sites that O has, only three were calculated.", "Aligned by the mean electrostatic potential, HSE06's valence-band top lies 0.79 eV below r²SCAN's, and its conduction-band bottom 0.51 eV above r²SCAN's, whose gap is 2.97 eV with the supercell's settings. Unless it is said below, a deep level stays put while those edges move, so its depth changes by that edge's shift.", "It isn't known whether the defect can turn negative.", "At a charge of +1, it has 2 Ga at 2.04 Å and 1 Ti at 2.14 Å, where O had 2 Ga at 1.92 Å and 1 Ti at 1.92 Å. At a charge of 0 the defect has the localised electron. 72% of its orbital is on one Ti, with 15% in all on two more Ti nearby. The first Ti's 5 bonds to O, of 1.81 to 1.97 Å, lengthen by between 0.03 and 0.08 Å, and its bond to F, of 2.14 Å, shortens by 0.03 Å.", "These energies put the crystal 5 meV per atom above its competing phases of other formulas, which is within the functional's error, so it is taken as level with them, which narrows the chemical potentials' range or fixes them.", "The following capture's numbers are only for information, and aren't settled, since the energy of one of its two charges isn't. At a charge of 0 the defect can capture a hole from the valence-band top, which frees 3.58 eV. The atoms then move, by 1.2 amu^½ Å in mass-weighted distance, and give 0.92 eV to phonons, so the emission peaks at 2.66 eV. Of that relaxation, 0.41 eV is the correction for the cell's size, mostly for the ions' polarisation beyond it. The motion and its forces are only those within the cell. By the forces that set off that motion, the phonons' mean energy is 77 meV, and so the Huang–Rhys factor is 12. That makes the band 0.63 eV wide at half its height in the cold, and 0.66 eV at 300 K. The two states' parabolas cross 1.9 eV up, which is the classical barrier to capture without light. Any error in HSE06's gap passes into these energies.", "At a charge of −1 the extra electrons spread widely from each of the search's usual starting structures that settled in PBEsol, whose conduction band lies too low. So four distorted starting structures were relaxed again at a k-point where that band lies 0.05 eV higher. None gave a settled structure with those electrons localised in the gap. A DX centre isn't ruled out.", "An electron traps itself beside it by 0.68 eV, and in the perfect crystal by 0.54 eV, so the defect hardly binds it, and the energy and levels at a charge of 0 aren't counted.", "These numbers aren't settled, and are only for information. With the Fermi level at the valence-band top, the formation energy came out at 0.04 eV at a charge of 0. A localised carrier's energy is from an orbital of the distorted cell without it, and moves with its band edge from r²SCAN to HSE06. Counted from the valence-band top, the runs put the level (+1/0) at 3.58 eV.", "F₂ and O₂ are taken as no richer than at 1000 K and 1 bar, and all else is at 0 K. With the Fermi level less than 3.55 eV above the valence-band top its energy is below zero, so it would form until it had pushed the Fermi level back."], "on_the_method": {"known_error": "Twenty donors' levels were 0.15 eV from measured ones on average, but the seven deeper than 0.1 eV were 0.4 off and the worst 1.4; formation energies were 0.5 eV off for Schottky and Frenkel pairs, nearly all in halides, and a like calculation of neutral oxygen vacancies was 0.8 eV off."}}, "run_times": {"this_property": ["Our DFT code, r²SCAN single point (13 atoms, 81 k-points): 9 s on 4 vCPUs (AMD EPYC).", "Our DFT code, HSE06 single point with band energies (13 atoms, 81 k-points, bands at 1 k-point): 51 s on 16 vCPUs (AMD EPYC).", "Our DFT code, r²SCAN single point with band energies (13 atoms, 135 k-points, bands at 4 k-points): 10 s on 4 vCPUs (AMD EPYC).", "Our DFT code, r²SCAN DFPT Γ-point phonons, permittivity and Born charges with their ground state (13 atoms, 81 k-points, further k-points of its own for the field's response): 31 s on 16 vCPUs (AMD EPYC).", "Our DFT code, r²SCAN DFPT Γ-point phonons with their ground state (13 atoms, 240 k-points): 30 s on 16 vCPUs (AMD EPYC).", "pydefect, finite-size charge corrections, 14 runs: 2 to 3 s each on 4 vCPUs (AMD EPYC), summing to 41 s.", "Its runs, timed or not, include those on the perfect crystal, and any on an element, but not those behind its hull of competing phases."]}}